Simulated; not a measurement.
{"step": "CH2CHCHCHO* → CH2CHCHCO* + H*", "face": "Rh(111)", "about": "Part of a network of reactions for the thermal atomic layer deposition of Rh on itself. The slab was cut from the crystal at rev-vdW-DF2's lattice (a = 3.811 Å), and is 6.6 Å thick, with its lowest 50% of atoms held. In rev-vdW-DF2's tests of this slab with Cl, CO and an adatom, a finer k-mesh than the energies' moved an energy of adsorption by up to 0.01 eV (0.6%), a wider cell (where the site was the same) by 0.04 eV (2.1%), and more held layers by 0.06 eV (3.0%), where the percentages are of those energies' mean size. The clean slab has no moment in rev-vdW-DF2, but r²SCAN+rVV10 has a magnetic state that is 3 meV an atom lower, which isn't used.", "method": "Plane-wave PAW DFT in our DFT code. rev-vdW-DF2 made the structures and vibrations, from starts that learned potentials proposed, and r²SCAN+rVV10, optB88-vdW and RPBE are single points on those structures. optB88-vdW is close kin to rev-vdW-DF2, so their agreement shows little, and RPBE has no dispersion, so it binds large fragments too weakly. A star marks what is adsorbed. Each fragment is alone in its cell on a clean face, where a film that grows is crowded and rough. Energies are electronic, with no zero-point energy unless they say so. The slab is Rh64, with its lowest 32 atoms held, in a cell of 1.01 nm² by 22.5 Å, with a dipole correction. Its k-mesh is 2×2 shifted for structures and 3×3 shifted for energies, which are extrapolated from a Gaussian smearing of 0.2 eV. Each energy had a search for lower electronic states. rev-vdW-DF2's also tested for a magnet, and the other methods have spin only where it found one. Wavenumbers are with the slab held still, so by the reduced mass the stretch of a bond to one of its atoms is too low, by up to about half where that atom is much the lighter. Reactants and products are each at their lowest found, and apart, from runs that aren't among those timed here. Atoms count as bonded within 1.22 times the sum of their covalent radii plus 0.1 Å, and hollows of different stacking aren't told apart.", "search": "The learned potential PET-MAD began 18 scans and 40 guesses with the bonds half made, and refined the lowest, which it also tried at 24 other places. Another learned potential climbed from 32 copies of the lowest tops. DFT tried 2 of the lowest paths, and a lower one may exist. Moves between sites and conformers are taken to be faster than the step. One calculator jumped between all these structures, which is the likely cause of any warning on its trajectory's energy.", "known_errors": ["Against 15 barriers of small molecules on Ru, Rh, Ir and NiAl, derived from measurements (three are those of functionals that match molecular beams, one of them RPBE), the mean absolute error was 0.41 eV (46% of the mean size) in rev-vdW-DF2, 0.50 (55%) in r²SCAN+rVV10, 0.35 (39%) in optB88-vdW and 0.16 (18%) in RPBE. On average rev-vdW-DF2 put the 7 from the gas 0.56 eV (77%) too low, the 5 splittings on the surface 0.29 eV (31%) too low and the 3 recombinations 0.28 eV (22%) too high. In rev-vdW-DF2, 29 differences between them of over 0.2 eV (0.87 on average) were 58% off, and 86% had the right sign. So rev-vdW-DF2 missed our pass mark (0.2 eV and 25%, with differences under 50% off and 85% right in sign). RPBE met it. Trends between faces are barely tested. No measured case had a halogen, a precursor or a large ligand, or was on Mo or a silicide.", "A random 162 steps were searched again on PET-MAD alone, about three times as hard and from another seed. In rev-vdW-DF2 its top was over 0.1 eV lower (about 14% of a typical barrier) in 24, and that much higher in 11. Only 10 of the lower ones were converged saddles that lead to the products, and those were at most 0.5 eV lower.", "As a test of the program alone, VASP made r²SCAN+rVV10 single points on the same structures for 1099 steps of smaller fragments without spin. Its barriers differed from our DFT code's by a mean 0.004 eV (0.6% of their mean size), and by at most 0.03."], "outcome": "The top is a saddle that was converged on DFT's forces, with a negative curvature along its mode. DFT relaxations from its two sides gave the structures before and after it. Those could stop at 0.05 eV/Å, so either may be a shelf and no true minimum.", "top_above_the_reactants_eV": {"rev-vdW-DF2": 0.29, "r²SCAN+rVV10": 0.28, "optB88-vdW": 0.39, "RPBE": 0.37, "range": "0.11 eV, 33% of their mean size (0.11 eV without RPBE)"}, "reaction_energy_eV": {"rev-vdW-DF2": -0.32, "r²SCAN+rVV10": -0.36, "optB88-vdW": -0.21, "RPBE": -0.24, "range": "0.15 eV, 53% of their mean size (0.15 eV without RPBE)", "signs": "agree"}, "rates": {"about": "By transition-state theory, at kT/h over the highest in free energy of the top and the two sides, with no tunnelling, diffusion or count of equivalent paths. Where two fragments meet, a constant is per site, and is to be multiplied by both coverages. The adsorbate's atoms vibrate harmonically on a rigid slab, with imaginary modes and those under 50 cm⁻¹ raised to that, which understates the entropy of what is loosely bound.", "°C": [200, 300, 400], "forward": {"rev-vdW-DF2_zero_point_change_to_the_top_eV": -0.13, "rev-vdW-DF2_prefactor_over_the_top_at_300_°C_per_s": "3.4e+12", "log10_rate_constant_per_s": {"rev-vdW-DF2": [10.8, 11.1, 11.4], "r²SCAN+rVV10": [10.9, 11.3, 11.5], "optB88-vdW": [9.7, 10.3, 10.6], "RPBE": [9.9, 10.4, 10.8], "range": [1.2, 1.0, 0.9], "range_without_RPBE": [1.2, 1.0, 0.9]}}, "backward": {"rev-vdW-DF2_zero_point_change_to_the_top_eV": 0.0, "rev-vdW-DF2_prefactor_over_the_top_at_300_°C_per_s": "8.7e+12", "log10_rate_constant_per_s": {"rev-vdW-DF2": [6.4, 7.6, 8.4], "r²SCAN+rVV10": [6.0, 7.3, 8.2], "optB88-vdW": [6.4, 7.6, 8.4], "RPBE": [6.4, 7.6, 8.4], "range": [0.4, 0.3, 0.2], "range_without_RPBE": [0.4, 0.3, 0.2]}}}, "in_rev-vdW-DF2": {"apart": {"CH2CHCHCHO*": "C to 1 Rh (×4); O to 1 Rh", "CH2CHCHCO*": "C to 1 Rh (×3); C to 3 Rh; O to 1 Rh", "H*": "H to 3 Rh"}, "along_the_path": {"before": {"eV_against_the_top_on_the_structures_mesh": -0.12, "parting_C8–H9_Å": 1.16, "bonded": "C to 1 Rh (×3); C to 2 Rh; H to 1 Rh; O to 1 Rh"}, "top": {"eV_against_the_top_on_the_structures_mesh": 0.0, "parting_C8–H9_Å": 1.49, "bonded": "C to 1 Rh (×3); C to 3 Rh; H to 1 Rh; O to 1 Rh"}, "after": {"eV_against_the_top_on_the_structures_mesh": -0.56, "parting_C8–H9_Å": 2.74, "bonded": "C to 1 Rh (×3); C to 3 Rh; H to 2 Rh; O to 1 Rh"}}, "at_the_top": {"bonds_to_the_slab_Å": {"C1–Rh(s)": [2.15], "C4–Rh(s)": [2.21], "C6–Rh(s)": [2.18], "C8–Rh(s)": [2.11, 2.29, 2.51], "H9–Rh(s)": [1.64], "O10–Rh(s)": [2.1]}, "own_bonds_Å": {"C1–C4": 1.42, "C4–C6": 1.46, "C6–C8": 1.44, "C8–O10": 1.29}, "bader_charge_e": -0.43, "bader_charges_e": {"C1": -0.09, "C4": -0.06, "C6": -0.06, "C8": 0.59, "O10": -1.01}, "work_function_eV": {"clean": 5.43, "with_it": 4.88}, "d_band_centre_of_the_bonded_atoms_when_clean_eV": -1.77, "largest_move_of_a_slab_atom_Å": 0.2, "wavenumbers_cm-1": "685i 112 125 174 270 323 338 389 417 461 566 597 712 731 798 880 915 936 1004 1103 1203 1266 1371 1387 1443 1792 3003 3011 3031 3091", "structure_Å": "C1 0.00 0.00 2.26; H2 0.93 0.53 2.48; H3 -0.03 -1.04 2.61; C4 -1.23 0.71 2.21; H5 -2.14 0.15 2.50; C6 -1.42 2.15 2.16; H7 -2.24 2.57 2.77; C8 -0.42 3.10 1.74; H9 0.98 2.60 1.77; O10 -0.47 4.35 2.05; Rh(s) -0.53 0.16 0.19; Rh(s) -1.91 2.55 0.08; Rh(s) 0.84 2.57 0.13; Rh(s) -0.53 4.95 0.04"}}, "run_times": ["a search for a fragment's poses with the learned potential PET-MAD (74 atoms): 390 s on 16 vCPUs (AMD EPYC).", "a search for a step's saddles with the learned potential PET-MAD (74 atoms): 978 s on 16 vCPUs (Intel Xeon).", "rev-vdW-DF2 search for a saddle and its ends in our DFT code, with the learned potential PET-MAD choosing the steps (74 atoms): 1,765 s on 16 vCPUs (Intel Xeon).", "rev-vdW-DF2 relaxation of a slab in our DFT code (64 atoms): 27 s on 16 vCPUs (AMD EPYC).", "rev-vdW-DF2 single point on a slab in our DFT code, with a search for lower electronic states, 3 runs (64 to 74 atoms): 21 to 302 s each on 16 vCPUs (AMD EPYC).", "r²SCAN+rVV10 single point on a slab in our DFT code, with a search for lower electronic states, 2 runs (64 to 74 atoms): 103 to 141 s each on 16 vCPUs (AMD EPYC).", "optB88-vdW single point on a slab in our DFT code, with a search for lower electronic states, 2 runs (64 to 74 atoms): 43 to 63 s each on 16 vCPUs (AMD EPYC, Intel Xeon).", "RPBE single point on a slab in our DFT code, with a search for lower electronic states, 2 runs (64 to 74 atoms): 26 to 95 s each on 16 vCPUs (AMD EPYC, Intel Xeon).", "searches for saddles and their ends with a learned potential, and not DFT (74 atoms): 9 s on one shared H100.", "rev-vdW-DF2 force constants of an adsorbate by finite differences in our DFT code, 2 runs (74 atoms): 473 to 614 s each on 16 vCPUs (AMD EPYC)."]}